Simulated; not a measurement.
{"formula": "Nb4AlC2As", "space_group": "P-6m2", "property": "optical response and colour of a metal", "method": {"name": "r²SCAN", "program": "dft", "known_error": "In our tests on 21 metals, its reflectance near 633 nm missed the measured one by 4 percentage points in the median, but by 19 to 28 in copper, TiN and AuAl₂, and in an earlier test by 38 in VN."}, "notes": ["The spectrum is that of independent particles, without local fields or spin–orbit coupling. The free electrons' damping isn't calculated, but taken as 0.1 eV. The transitions between bands are smeared by 0.1 eV, and their lifetimes, which would smooth peaks and dips, are left out.", "A reflectance is a flat surface's at normal incidence, and the colour is that of its mirror reflection in daylight. They and ε are means over polarisations. The film is free-standing and has that mean ε, and the sunlight is AM1.5G. The sphere is far smaller than the wavelength, and a value for a range is a mean over photon energy.", "The lowest plasmon is taken as the first energy at which ε₁ rises through zero with an ε₂ under 2, or under 5 if that zero is sharp. The strongest peak of energy loss can lie far higher. Over 8 eV ε₁ often grazes zero, so the plasmon can be many eV wide, and another zero could have counted. Its energy hasn't been tested against measurement."], "structure": {"cell": {"a": 3.23, "c": 12.856}, "sites": [["Nb", "2g", 0, 0, 0.3535], ["Nb", "2h", "1/3", "2/3", 0.17], ["Al", "1a", 0, 0, 0], ["C", "2i", "2/3", "1/3", 0.2598], ["As", "1d", "1/3", "2/3", 0.5]], "relaxed_in": "r²SCAN", "starting_structure": "a calculated one from the Open Quantum Materials Database"}, "values": {"unscreened_plasma_energy_of_free_electrons_eV": 4.2, "least_unscreened_plasma_energy_over_polarisations_eV": 2.11, "polarisation_of_plasmon_and_onset": "across c", "lowest_plasmon_eV": 21.12, "interband_onset_eV": null, "reflectance_percent": {"450 nm": 52, "550 nm": 49, "633 nm": 50, "650 nm": 50}, "permittivity_at_633_nm": {"ε1": 6.1, "ε2": 23}, "interband_ε2": {"0.5 eV": 29, "0.75 eV": 43, "1 eV": 34, "1.25 eV": 30, "1.5 eV": 22, "2 eV": 23, "3 eV": 18, "5 eV": 9.3}, "colour_CIELAB": {"L*": 76, "a*": 1, "b*": -2, "C*": 2}, "sunlight_absorbed_by_an_opaque_piece_percent": 45, "daylight_through_a_10_nm_film_percent": 22, "width_of_hyperbolic_range_eV": 0.26, "absorption_of_a_small_sphere_in_water_um2_per_um3": {"400 to 700 nm": 11, "700 to 1350 nm": 5.4}, "mean_interband_ε2_from_800_to_2500_nm": 32}, "ground_state": {"method": "r²SCAN", "program": "dft", "energy_above_hull_meV_per_atom": 35, "magnetic_order": "none"}, "notes_on_the_results": {"notes": ["The free electrons' plasma energy is 4.20 eV (4.9 across c and 2.1 along c). The plasmon is given for light polarised across c, where the crystal conducts best. That polarisation's ε₁ first rises through zero at 0.78 eV, but with an ε₂ of 21 that is too damped to count as a plasmon. The lowest zero that is sharp, or has little loss, is the plasmon at 21.12 eV.", "Up to 8 eV, the mean ε₂ of the transitions between bands has local peaks of 42 at 0.8 eV and 12 at 6.5 eV. For light polarised across c, the ε₂ of the transitions between bands is already over 1 at 0.3 eV, the lowest energy that is looked at, so no onset is given. A clear window, in which it stays under 1 just above the plasmon, is looked for only where the plasmon lies under 5 eV.", "At 633 nm, by axis, ε is 5.4 + 15i across c and 7.4 + 41i along c. Depending on the polarisation, it reflects 44% across c and 62% along c, a contrast of 19 points by the unrounded values.", "Between 0.5 and 5 eV, a small sphere of it in water absorbs with its most prominent peak at 4.96 eV, where its cross-section for each volume is 49 μm² per μm³ and ε is 0.00 + 9.2i for the polarisation that absorbs most. The sphere's plasmon needs ε₁ near −3.5 and a small ε₂.", "From 0.32 eV to 0.58 eV the crystal is hyperbolic: ε₁ is negative for one polarisation and positive for another, and in both larger in size than ε₂. The loss matters least at 0.44 eV, where ε is −83 + 46i across c and 67 + 44i along c. Its lower end is set by the positive ε₁, and just beyond it ε is 44 + 45i along c. Its upper end is set by the positive ε₁, and just beyond it ε is 75 + 78i along c."]}, "run_times": {"this_property": ["r²SCAN single point with independent-particle optics (8 atoms, 784 k-points, 98 bands, k·p interpolation between the k-points): 77 s on 4 vCPUs (AMD EPYC)."]}}